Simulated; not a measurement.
{"series": "F adatoms on faces of W", "what_changes": "the face", "about": "These values are gathered from the members' own records, and the series may have further members that aren't given here. A pair of members is compared in the methods that have both. The methods disagree on it if two put it in opposite orders, each by more than any stated margin, and it's otherwise too close to tell if one is within that margin. Signs are counted likewise. A percentage is null where the mean size is within the margin. Agreement between methods doesn't show that they're right.", "quantities": [{"quantity": "barrier for hopping, in the easiest direction, in eV", "methods_and_checks": ["Plane-wave PAW in the DFT code. Sites and paths were searched on a learned potential that was corrected to each member's first method, and were converged in every semilocal one, while any hybrid's values are single points. A barrier for hopping is the highest saddle on the lowest route that was found from the adatom's lowest site to a copy of it, less that site's energy. On flat faces, mostly of metals, r²SCAN+rVV10's barriers have a median error of 26% against 87 measurements, which misses our mark of 20%."], "members": [{"member": "W(100)", "note": "Its own record lists a doubt.", "r²SCAN+rVV10": 0.112, "PBEsol": 0.132, "RPBE": 0.182}, {"member": "W(110)", "r²SCAN+rVV10": 0.028, "PBEsol": 0.055, "RPBE": 0.165}, {"member": "W(211)", "note": "Its own record lists a doubt.", "PBEsol": 0.31, "r²SCAN+rVV10": 0.356, "RPBE": 0.212}], "agreement": {"margin": 0.02, "all methods": {"on_each_member's_sign": {"agree": 3, "disagree": 0}, "on_each_pair's_order": {"agree": 2, "disagree": 0, "too_close_to_tell": 1}}, "PBEsol against r²SCAN+rVV10": {"on_each_member's_sign": {"agree": 3, "disagree": 0}, "on_each_pair's_order": {"agree": 3, "disagree": 0}, "mean_difference": 0.000333, "mean_absolute_difference_as_percent_of_the_mean_size": 18.7, "mean_absolute_difference_in_changes_between_members_as_percent_of_their_mean_size": 22.3}, "RPBE against r²SCAN+rVV10": {"on_each_member's_sign": {"agree": 3, "disagree": 0}, "on_each_pair's_order": {"agree": 2, "disagree": 0, "too_close_to_tell": 1}, "mean_difference": 0.021, "mean_absolute_difference_as_percent_of_the_mean_size": 70.8, "mean_absolute_difference_in_changes_between_members_as_percent_of_their_mean_size": 85.7}}}, {"quantity": "barrier for hopping, in any other direction, in eV", "methods_and_checks": ["Plane-wave PAW in the DFT code. Sites and paths were searched on a learned potential that was corrected to each member's first method, and were converged in every semilocal one, while any hybrid's values are single points. A barrier for hopping is the highest saddle on the lowest route that was found from the adatom's lowest site to a copy of it, less that site's energy. On flat faces, mostly of metals, r²SCAN+rVV10's barriers have a median error of 26% against 87 measurements, which misses our mark of 20%."], "members": [{"member": "W(100)", "note": "Its own record lists a doubt.", "r²SCAN+rVV10": 0.274, "PBEsol": 0.266, "RPBE": 0.394}, {"member": "W(110)", "r²SCAN+rVV10": 0.179, "PBEsol": 0.153, "RPBE": 0.165}, {"member": "W(211)", "note": "Its own record lists a doubt.", "PBEsol": 1.457, "r²SCAN+rVV10": 1.576, "RPBE": 1.483}], "agreement": {"margin": 0.02, "all methods": {"on_each_member's_sign": {"agree": 3, "disagree": 0}, "on_each_pair's_order": {"agree": 3, "disagree": 0}}, "PBEsol against r²SCAN+rVV10": {"on_each_member's_sign": {"agree": 3, "disagree": 0}, "on_each_pair's_order": {"agree": 3, "disagree": 0}, "mean_difference": -0.051, "mean_absolute_difference_as_percent_of_the_mean_size": 7.5, "mean_absolute_difference_in_changes_between_members_as_percent_of_their_mean_size": 7.9}, "RPBE against r²SCAN+rVV10": {"on_each_member's_sign": {"agree": 3, "disagree": 0}, "on_each_pair's_order": {"agree": 3, "disagree": 0}, "mean_difference": 0.00433, "mean_absolute_difference_as_percent_of_the_mean_size": 11.2, "mean_absolute_difference_in_changes_between_members_as_percent_of_their_mean_size": 15.2}}}, {"quantity": "adsorption energy, in eV", "methods_and_checks": ["Plane-wave PAW in the DFT code. Sites and paths were searched on a learned potential that was corrected to each member's first method, and were converged in every semilocal one, while any hybrid's values are single points. An adsorption energy is from the clean slab and the free atom, and is negative where the atom binds. Against 26 measured adsorption energies of metal atoms, nearly all on metals, r²SCAN+rVV10's median error is 26% (0.53 eV; always guessing the measured median gives 15%), and it binds too strongly in 21. That misses our mark of 10%."], "members": [{"member": "W(100)", "note": "Its own record lists a doubt.", "r²SCAN+rVV10": -5.611, "PBEsol": -5.806, "RPBE": -5.291}, {"member": "W(110)", "r²SCAN+rVV10": -4.999, "PBEsol": -5.246, "RPBE": -4.664}, {"member": "W(211)", "note": "Its own record lists a doubt.", "PBEsol": -6.12, "r²SCAN+rVV10": -5.956, "RPBE": -5.465}], "agreement": {"margin": 0.02, "all methods": {"on_each_member's_sign": {"agree": 3, "disagree": 0}, "on_each_pair's_order": {"agree": 3, "disagree": 0}}, "PBEsol against r²SCAN+rVV10": {"on_each_member's_sign": {"agree": 3, "disagree": 0}, "on_each_pair's_order": {"agree": 3, "disagree": 0}, "mean_difference": -0.202, "mean_absolute_difference_as_percent_of_the_mean_size": 3.7, "mean_absolute_difference_in_changes_between_members_as_percent_of_their_mean_size": 8.7}, "RPBE against r²SCAN+rVV10": {"on_each_member's_sign": {"agree": 3, "disagree": 0}, "on_each_pair's_order": {"agree": 3, "disagree": 0}, "mean_difference": 0.382, "mean_absolute_difference_as_percent_of_the_mean_size": 6.9, "mean_absolute_difference_in_changes_between_members_as_percent_of_their_mean_size": 17.9}}}]}